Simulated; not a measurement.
{"formula": "BaNi2As2", "space_group": "I4/mmm", "property": "Raman spectrum", "method": {"name": "harmonic modes at Γ, from force constants by perturbation theory in r²SCAN", "program": "The DFT code, with our own scripts for the modes and their symmetries", "known_error": "In our tests on 8 metals, half of 23 measured Raman lines were met within 2.1%, but three were 13 to 15% off."}, "notes": ["Only a few kinds of bond are examined in naming a mode's motion, so it may also stretch others.", "The lines' areas aren't calculated.", "The k-points can move a metal's low modes far: in our tests a denser mesh raised one by half in one metal, and made a large imaginary one real in another."], "caution": "Some of these results are doubtful; see the notes after them.", "structure": {"cell": {"a": 4.089, "c": 12}, "sites": [["Ba", "2a", 0, 0, 0], ["Ni", "4d", 0, 0.5, 0.25], ["As", "4e", 0, 0, 0.3444]], "relaxed_in": "r²SCAN", "starting_structure": "a calculated one from the Materials Project"}, "values": {"lines_allowed_by_symmetry": 4, "strongest_line_cm-1": null, "strongest_line_percent_of_area": null, "strongest_line_efficiency_1e-9_per_cm_per_sr": null, "total_efficiency_1e-9_per_cm_per_sr": null, "lines": [{"frequency_cm-1": 41, "symmetry": "Eg", "kinetic_energy_and_motion": "Ni 57%, As 43%"}, {"frequency_cm-1": 170, "symmetry": "B1g", "kinetic_energy_and_motion": "Ni 100%"}, {"frequency_cm-1": 190, "symmetry": "A1g", "kinetic_energy_and_motion": "As 100%"}, {"frequency_cm-1": 238, "symmetry": "Eg", "kinetic_energy_and_motion": "As 57%, Ni 43%; stretches Ni–As"}], "optical_modes_by_where_symmetry_allows_them": {"Raman": "A1g + B1g + 2Eg", "infrared": "2A2u + 2Eu"}}, "ground_state": {"method": "r²SCAN", "program": "dft", "energy_above_hull_meV_per_atom": 0, "magnetic_order": "none"}, "notes_on_the_results": {"notes": ["In r²SCAN the crystal has no gap, so any laser would be in resonance.", "A separate calculation of its harmonic spectrum, by frozen waves, found no imaginary mode at its own wavevectors.", "The remaining notes are on the crystal's structure and ground state.", "The crystal's relaxation began in space group C2/m with 5 atoms in the primitive cell, and ended within 0.03 Å of the higher symmetry of space group I4/mmm."]}, "run_times": {"this_property": ["r²SCAN DFPT Γ-point phonons with their ground state (5 atoms, 864 k-points): 7.7 min on 16 vCPUs (AMD EPYC)."]}}